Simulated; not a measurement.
{"formula": "NbMoNi14", "space_group": "P4/mmm", "property": "magnetic ground state among collinear orders", "method": {"name": "r²SCAN", "program": "dft", "known_error": "On metals of V to Ni other than oxides and halides in our tests, it told rightly whether a magnet has a net moment or is an antiferromagnet in 82 of 96, made strong magnets' net moments 14% too large on average, and gave moments to 13 of 22 that have no magnetic order. Its competing phases and elements may have used any of our builds. Put on one zero, their energies agreed within 0.13 meV per atom in nine of ten, but about one magnetic run in fifty ended in another state."}, "notes": ["The moments are spins alone, and a site's is that within a sphere whose radius is about 0.4 of its atom's shortest bond.", "A label such as Ni1 counts that element's sites, in the structure's order.", "Moments that are too large can reverse the polarisation's sign, as they do in iron.", "In our tests r²SCAN made most magnetic metals' net moments too large, a few by over half. A weak moment can be several times too large, and even a large one may not be real."], "caution": "Some of these results are doubtful; see the notes after them.", "structure": {"cell": {"a": 5.051, "c": 6.997}, "sites": [["Nb", "1a", 0, 0, 0], ["Mo", "1c", 0.5, 0.5, 0], ["Ni", "1b", 0, 0, 0.5], ["Ni", "1d", 0.5, 0.5, 0.5], ["Ni", "2e", 0, 0.5, 0.5], ["Ni", "2f", 0, 0.5, 0], ["Ni", "8r", 0.252, 0.252, 0.2563]], "relaxed_in": "r²SCAN", "starting_structure": "a calculated one from the Alexandria database"}, "values": {"magnetic_order": "ferromagnetic", "kind_of_order_is_decided_in_this_method": false, "net_moment_μB_per_formula_unit": 4.01, "magnetisation_T": 0.26, "site_moments_μB": {"Nb": -0.08, "Mo": -0.05, "Ni1": 0.76, "Ni2": 0.82, "Ni3": 0.66, "Ni5": 0.22}, "spin_polarisation_at_fermi_level_percent": -78, "list_of_orders": [{"order": "parallel spins", "energy_meV_per_magnetic_atom": -3.2}, {"order": "spins opposed in none of the Ni1–Ni3 pairs at 2.53 Å, none of the Ni1–Ni2 pairs at 3.57 Å, 1/4 of the Ni5–Ni5 pairs at 3.58 Å and all of the Ni1–Ni1 pairs at 7.00 Å", "energy_meV_per_magnetic_atom": 0.9}, {"order": "spins opposed in 1/4 of the Ni1–Ni3 pairs at 2.53 Å, half of the Ni1–Ni2 pairs at 3.57 Å, all of the Ni5–Ni5 pairs at 3.58 Å and all of the Ni1–Ni1 pairs at 7.00 Å (0.2 to 1.0 μB on only 2/3 of the Ni)", "energy_meV_per_magnetic_atom": 11.7}]}, "ground_state": {"method": "r²SCAN", "program": "dft", "energy_above_hull_meV_per_atom": 43}, "notes_on_the_results": {"notes": ["By their coarse meshes of k-points, the list's energies can be several meV off.", "The polarisation is averaged over about 0.1 eV, and is negative since it favours the minority spin.", "The magnetic order is undecided, since the lowest states are too close to rank with confidence. One of them has opposed spins and no net moment, and the values are for another.", "This is the lowest state found from 14 collinear starts. The list's distances and energies, per magnetic atom, are from rougher runs with fewer k-points, on the structure relaxed from parallel spins. With the two compared states relaxed and with the full k-points, the best other state lies 0.5 meV per magnetic atom higher. The list leaves out further states, from +18.7 up. The atoms that count as magnetic here are 2/7 of the Ni."]}}